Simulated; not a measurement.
{"material": "amorphous Hf₇₂Ta₁₉Nb₉ oxide", "family": "optical oxide films and glasses", "design": {"base": "Hf", "second": "Nb", "second_percent": 9, "third": "Ta", "third_percent": 19, "fourth": null, "fourth_percent": 0}, "nominal_atomic_percent": {"Hf": 22.93, "Nb": 2.87, "O": 68.15, "Ta": 6.05}, "method": "One cell of this glass, which learned potentials quenched from the melt and DFT then relaxed. One cell's values scatter about the glass's. Springs kept the hot anions from pairing. So fast a quench leaves more disorder than a real glass has, and the composition may really crystallise or unmix. VASP then calculated the cells in r²SCAN+rVV10 at one k-point, without spin. A cell counts as relaxed if no force is over 0.15 eV/Å. A learned potential proposes how the ions follow a strain or a field, and directions in which it slides are pinned. That can leave one cell's modulus a fifth too high. The moduli are Voigt's averages, an upper bound. Neighbours are counted within 1.32 times the cation's usual distance to its three nearest anions, and their means are over the cations. The mean bond length averages each kind of bond's median. The formation energy is from the elements' crystals and molecules, whose runs had their own cutoff and k-meshes, with no correction. The electrons' responses are plain r²SCAN's. The spectrum is of independent electrons on a finer mesh, with the empty bands raised by HSE06's shift. Tauc's line is fitted where α is 30,000 to 200,000 per cm, and no gap is given where it ends well below the cells' lowest transitions. The index is at 633 nm, from ε∞ in a finite field, with that spectrum's dispersion.", "check_against_measurements": {"summary": "Against measurements on dense films and bulk glasses of oxides and oxynitrides, this method's mean error, and its root-mean-square error in a change, were: density 1% low and 5% (45 cases); Young's modulus 18% low and 21% (29 cases); index 1% high and 3% (34 cases); dielectric constant κ 3% low and 37% (76 cases); Tauc gap 13% low and 23% (31 cases, and 1 with no value). Over amorphous materials of all sorts, they were 1% high and 2% for 50 bond lengths, and 1% high and 13% for 53 coordination numbers. No formation energy or thermal conductivity was compared.", "properties": {"density": {"bar": "met", "least_change_taken_as_resolved": "12%"}, "Young's modulus": {"bar": "missed, with an error in a change of 21% (23% among films), against a bar of 11% and 64% for predicting no change", "least_change_taken_as_resolved": "26%"}, "refractive index": {"bar": "missed, with an error in a change of 4.1% among films, against a bar of 3.5% and 19% for predicting no change", "least_change_taken_as_resolved": "7%"}, "dielectric constant κ": {"bar": "missed, with an error in a change of 37% (45% among films), against a bar of 15% and 90% for predicting no change", "least_change_taken_as_resolved": "57%"}, "Tauc gap": {"bar": "missed, with an error in a change of 23%, against a bar of 9% and 39% for predicting no change", "least_change_taken_as_resolved": "26%"}, "mean bond length": {"bar": "missed, with an error in a change of 2.7% among films, against a bar of 2% and 22% for predicting no change", "least_change_taken_as_resolved": "4%"}, "mean coordination number": {"bar": "missed, with an error in a change of 13% (15% among films), against a bar of 10% and 69% for predicting no change", "least_change_taken_as_resolved": "17%"}}}, "atoms_in_the_cell": {"Hf": 23, "Nb": 3, "O": 71, "Ta": 7}, "density_g_per_cm3": 8.897, "youngs_modulus_gpa": 120.77, "mean_coordination": 6.394, "mean_bond_length_angstrom": 2.072, "formation_energy_ev_per_atom": -3.491, "bulk_modulus_gpa": 130.029, "shear_modulus_gpa": 44.889, "failures": [], "structure_from_the_learned_potential": {"cubic_cell_side_angstrom": 11.034, "positions_angstrom": {"Hf": [[7.961, 2.937, 6.487], [1.211, 8.69, 4.745], [10.428, 10.337, 1.774], [5.58, 10.29, 1.603], [8.962, 4.813, 3.14], [8.192, 3.158, 0.151], [1.338, 6.172, 9.215], [4.507, 10.796, 8.399], [9.114, 8.093, 4.34], [5.748, 7.439, 10.748], [4.689, 2.587, 5.261], [4.432, 1.989, 0.056], [10.567, 9.058, 7.849], [2.728, 0.181, 3.149], [2.81, 2.741, 8.443], [8.315, 10.896, 6.993], [10.448, 2.829, 8.561], [1.229, 0.439, 6.459], [0.632, 2.624, 0.867], [10.283, 5.838, 6.372], [7.947, 1.493, 3.537], [5.852, 3.862, 2.379], [6.337, 5.898, 5.111]], "Nb": [[0.702, 3.206, 3.989], [7.421, 5.675, 8.51], [7.495, 10.615, 10.086]], "O": [[8.224, 3.492, 4.601], [8.797, 5.04, 0.942], [7.915, 4.148, 9.406], [5.901, 2.277, 3.599], [1.46, 10.154, 1.279], [9.707, 4.037, 7.152], [2.843, 6.524, 10.514], [1.011, 1.714, 8.24], [4.873, 4.489, 4.464], [0.529, 2.14, 5.454], [5.271, 5.721, 0.694], [10.839, 6.584, 10.621], [5.682, 0.287, 10.815], [7.916, 3.098, 2.185], [3.085, 0.732, 7.288], [3.357, 3.556, 6.669], [1.571, 4.348, 0.676], [9.616, 0.768, 2.748], [4.691, 9.855, 3.604], [6.855, 9.196, 0.239], [6.29, 7.675, 6.336], [1.301, 5.352, 6.455], [7.285, 8.738, 3.952], [6.602, 10.598, 5.838], [10.54, 3.465, 2.408], [6.63, 10.966, 8.402], [3.681, 3.833, 10.038], [8.518, 6.212, 5.034], [2.312, 4.132, 4.139], [8.246, 1.071, 10.818], [6.109, 2.22, 6.516], [2.592, 7.06, 4.709], [4.498, 6.008, 6.411], [10.926, 0.721, 0.243], [10.443, 11.006, 7.151], [1.318, 10.749, 4.565], [5.142, 7.286, 4.096], [7.736, 6.885, 10.406], [8.772, 6.576, 7.746], [8.517, 1.178, 5.467], [10.615, 9.163, 3.442], [1.172, 4.213, 8.829], [10.853, 7.362, 5.205], [2.429, 9.009, 3.122], [9.068, 9.107, 6.205], [10.612, 4.686, 4.538], [3.083, 6.137, 2.213], [3.462, 1.235, 4.586], [9.414, 6.827, 2.553], [4.485, 1.72, 9.06], [1.24, 9.341, 6.663], [4.355, 9.296, 6.703], [6.925, 5.403, 3.16], [7.038, 0.052, 2.522], [5.648, 6.36, 8.891], [4.7, 8.347, 1.344], [4.009, 0.58, 1.598], [2.824, 7.131, 8.046], [10.179, 3.096, 10.51], [9.495, 8.862, 0.796], [0.565, 9.673, 9.466], [6.174, 2.999, 0.421], [6.929, 4.815, 6.85], [2.212, 1.722, 10.72], [1.454, 1.806, 2.625], [8.775, 1.765, 8.008], [8.821, 9.814, 8.904], [0.085, 7.091, 7.927], [3.204, 10.428, 9.841], [4.001, 3.438, 1.626], [5.053, 8.716, 9.182]], "Ta": [[3.348, 5.021, 0.527], [9.325, 6.927, 0.567], [3.746, 7.672, 2.911], [4.544, 7.6, 7.635], [2.882, 5.315, 5.568], [5.818, 9.173, 5.058], [1.524, 10.832, 10.57]]}}, "structure_relaxed_by_dft": {"cubic_cell_side_angstrom": 10.82, "positions_angstrom": {"Hf": [[7.587, 2.912, 6.609], [1.019, 8.529, 4.486], [9.994, 10.625, 1.714], [5.802, 10.004, 2.032], [8.699, 4.863, 2.982], [8.171, 3.161, 0.084], [1.303, 5.888, 9.244], [4.749, 10.61, 8.092], [8.771, 8.091, 4.227], [5.348, 7.436, 10.552], [4.468, 2.228, 5.244], [4.525, 1.707, 0.115], [10.473, 8.787, 7.71], [2.539, 0.11, 2.869], [2.943, 2.666, 8.318], [8.179, 10.677, 7.114], [10.396, 2.374, 8.086], [1.437, 0.435, 6.2], [0.747, 2.884, 0.598], [9.968, 5.632, 6.201], [7.884, 1.566, 3.643], [5.748, 3.571, 2.45], [6.149, 5.58, 4.986]], "Nb": [[0.434, 2.829, 3.811], [7.175, 5.676, 8.398], [7.675, 10.206, 10.309]], "O": [[7.568, 3.541, 4.642], [8.526, 5.092, 0.792], [7.558, 4.068, 9.191], [5.776, 1.787, 3.537], [1.334, 10.192, 1.208], [9.477, 3.83, 7.015], [3.169, 6.656, 10.377], [1.365, 1.293, 8.352], [4.724, 4.099, 4.322], [0.51, 2.186, 5.637], [5.372, 5.634, 0.621], [10.539, 6.675, 10.477], [5.943, 0.128, 0.189], [7.866, 3.069, 2.2], [3.382, 0.836, 6.907], [3.24, 3.454, 6.439], [1.6, 4.678, 0.18], [9.854, 1.333, 3.155], [4.478, 9.755, 3.751], [6.79, 8.738, 0.622], [6.147, 7.414, 6.275], [1.138, 5.165, 6.181], [6.949, 8.88, 3.81], [6.249, 10.242, 6.271], [10.421, 3.688, 2.067], [6.732, 10.669, 8.668], [3.846, 3.939, 9.624], [8.213, 6.136, 4.807], [1.993, 3.927, 3.884], [8.44, 0.945, 0.105], [5.847, 1.973, 6.606], [2.408, 6.886, 4.519], [4.27, 5.851, 6.127], [0.011, 0.977, 0.103], [10.342, 0.219, 7.172], [1.092, 10.555, 4.332], [5.053, 7.139, 4.041], [7.482, 6.913, 9.99], [8.512, 6.444, 7.452], [8.227, 1.179, 5.547], [10.159, 9.169, 3.223], [1.258, 3.957, 8.492], [10.494, 7.168, 4.957], [2.254, 8.786, 2.9], [8.972, 9.04, 6.068], [10.127, 4.328, 4.406], [3.144, 5.818, 2.194], [2.964, 1.256, 4.462], [9.023, 6.903, 2.413], [4.673, 1.644, 8.94], [1.206, 9.167, 6.413], [3.984, 8.93, 6.443], [6.648, 5.287, 2.968], [7.716, 10.804, 2.388], [5.341, 6.198, 8.725], [4.539, 8.323, 1.448], [4.122, 0.438, 1.699], [2.602, 6.785, 7.956], [10.032, 3.131, 9.987], [9.237, 9.098, 0.545], [0.785, 9.4, 9.235], [6.184, 2.813, 0.476], [6.576, 4.702, 6.797], [2.424, 1.9, 10.539], [1.418, 1.85, 2.328], [8.471, 1.715, 8.077], [8.832, 9.489, 8.778], [0.038, 6.795, 7.85], [3.373, 10.443, 9.683], [3.961, 3.316, 1.504], [4.952, 8.611, 8.848]], "Ta": [[3.581, 4.949, 0.385], [8.954, 7.034, 0.474], [3.59, 7.423, 2.895], [4.277, 7.29, 7.461], [2.674, 5.025, 5.278], [5.548, 8.919, 5.161], [1.588, 10.777, 10.199]]}}, "run_times": ["melt and quench on the learned potential PET-MAD-S 1.6 (with VASP's single points, to correct its pressure), 6 runs (97 to 104 atoms): 5,703 to 9,113 s each on 4 vCPUs (AMD EPYC).", "r²SCAN+rVV10 relaxation in VASP, 6 runs (97 to 104 atoms): 600 to 3,010 s each on 16 vCPUs (AMD EPYC, Intel Xeon).", "r²SCAN response to a field in VASP, 4 runs (97 to 104 atoms): 1,003 to 4,750 s each on 16 vCPUs (AMD EPYC, Intel Xeon).", "r²SCAN+rVV10 force constants in VASP, 4 runs (97 to 104 atoms): 541 to 759 s each on 16 vCPUs (AMD EPYC, Intel Xeon).", "r²SCAN+rVV10 elastic constants in VASP, 6 runs (97 to 104 atoms): 1,098 to 2,807 s each on 16 vCPUs (AMD EPYC).", "HSE06 levels in VASP, 4 runs (97 to 104 atoms): 311 to 1,281 s each on 16 vCPUs (AMD EPYC).", "r²SCAN optical spectrum in VASP, 4 runs (97 to 104 atoms): 784 to 1,728 s each on 16 vCPUs (AMD EPYC, Intel Xeon)."]}